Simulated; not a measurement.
{"formula": "Ni2CuSn", "space_group": "Pmmn", "property": "plasma frequency and Fermi velocity", "method": {"name": "r²SCAN", "program": "The DFT code and BoltzTraP2 26.3.1", "known_error": "In our tests on 28 metals, its plasma frequencies missed the measured ones by 13% in the median and were mostly too high, most of all in the magnets Fe and FeSn, at 1.7 and 2.6 times the measured."}, "notes": ["BoltzTraP2 interpolated the bands from 2178 irreducible k-points. The sums over the Fermi surface are at 300 K, without spin–orbit coupling. The plasma frequency is Drude's, unscreened. All electrons are taken to have one mean free path λ, which isn't calculated. Correlations that make electrons heavier are left out."], "structure": {"origin_choice": 2, "cell": {"a": 4.291, "b": 5.427, "c": 4.438}, "sites": [["Ni", "4e", 0.25, 0.5004, 0.1896], ["Cu", "2a", 0.25, 0.25, 0.7088], ["Sn", "2b", 0.25, 0.75, 0.6937]], "relaxed_in": "r²SCAN", "starting_structure": "a calculated one from the Alexandria database"}, "values": {"plasma_frequency_eV": 6.1, "rms_fermi_velocity_1e5_m_per_s": 6.09, "resistivity_times_mean_free_path_1e-16_ohm_m2": 8.76, "lowest_plasma_frequency_eV": 4.83, "highest_plasma_frequency_eV": 6.99, "resistivity_times_mean_free_path_along_best_axis_1e-16_ohm_m2": 6.78, "resistivity_times_mean_free_path_along_worst_axis_1e-16_ohm_m2": 13.9}, "ground_state": {"method": "r²SCAN", "program": "dft", "energy_above_hull_meV_per_atom": 32, "magnetic_order": "none"}, "notes_on_the_results": {"notes": ["The plasma frequency is 6.99 eV along a, 6.29 along c and 4.83 along b, with a root mean square of 6.10. On their own k-mesh, these sums have 0.50 states per eV and atom at the Fermi level.", "The resistivity times λ is 6.78 × 10⁻¹⁶ Ω m² along a, 8.14 along c and 13.9 along b, with a harmonic mean of 8.76."]}, "run_times": {"this_property": ["r²SCAN single point with band energies (8 atoms, 420 k-points, bands at 128 k-points): 19 s on 4 vCPUs (AMD EPYC).", "r²SCAN single point with band energies, 7 runs (8 atoms, 420 k-points): from 7 s (bands at 324 k-points) to 20 s (bands at 1,089 k-points) on 16 vCPUs, summing to 1.7 min.", "BoltzTraP2, band interpolation and Boltzmann transport, 4 runs (8 atoms, 6 bands): from 9 s (128 irreducible k-points) to 31 s (2,178 irreducible k-points) on 4 vCPUs (AMD EPYC), summing to 59 s.", "Together these used 32 vCPU-minutes."]}}